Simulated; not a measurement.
{"formula": "SrMg2P2", "space_group": "P-3m1", "property": "relaxed structure and formation energy", "method": {"name": "r²SCAN", "program": "dft", "known_error": "On compounds other than oxides and halides in our tests, it missed measured formation enthalpies by 0.06 eV per atom and volumes by 1.6% on average. Its competing phases and elements may have used any of our builds. Put on one zero, their energies agreed within 0.13 meV per atom in nine of ten, but about one magnetic run in fifty ended in another state."}, "notes": ["A learned potential took the relaxation's first steps, and DFT finished it. No distortion of lower symmetry was looked for, except any that an order of spins or orbitals brings, so the crystal may be unstable against one.", "The hull is built from a list of measured and predicted phases of these elements, in the same method. Most of those were relaxed by a learned potential and then loosely by DFT, which in a few left the potential's cell as it was.", "The formation energy is relative to fcc Sr (ferromagnetic in r²SCAN, unlike the real metal; the moments lower that metal by about 8 meV per Sr atom), hcp Mg and black P (measured enthalpies usually start from red P or else from white P, which lies higher).", "Our list of phases has no other structure of this formula, so none was compared.", "The gap in r²SCAN is typically 20 to 30% too narrow, by our tests."], "values": {"formation_energy_eV_per_atom": -1.155, "energy_above_hull_meV_per_atom": 0, "cohesive_energy_eV_per_atom": 3.55, "band_gap_eV": 1.81, "gap_is_direct": false, "least_direct_gap_eV": 2.62, "density_g_per_cm3": 2.83, "volume_Å3_per_atom": 23.22, "magnetic_order": "none", "dimensions_of_bonding": 3, "is_polar": false, "nearest_neighbours_Å": {"Mg–P": 2.6, "Sr–P": 3.14}, "neighbours": {"Sr": "6 P at 3.14 Å [SrP₆ octahedron, angles 86 to 94°]", "Mg": "4 P (3 at 2.60 and 1 at 2.63 Å) [MgP₄ tetrahedron]", "P": "4 Mg (3 at 2.60 and 1 at 2.63 Å) and 3 Sr at 3.14 Å"}, "shortest_distances_of_other_pairs_Å": {"Mg–Mg": 3.11, "Sr–Mg": 3.66}, "lowest_mixture_of_other_formulas": [{"formula": "Mg3P2", "space_group": "Ia-3", "share_of_atoms": 0.5, "formation_energy_eV_per_atom": -0.824, "structure_is_from": "the Materials Project"}, {"formula": "Sr2MgP2", "space_group": "Cmc2_1", "share_of_atoms": 0.5, "formation_energy_eV_per_atom": -1.234, "structure_is_from": "OQMD"}], "energy_above_that_mixture_meV_per_atom": -126}, "structure": {"cell": {"a": 4.298, "c": 7.257}, "sites": [["Sr", "1a", 0, 0, 0], ["Mg", "2d", "1/3", "2/3", 0.3713], ["P", "2d", "1/3", "2/3", 0.7344]], "relaxed_in": "r²SCAN", "before_relaxation": {"source": "a calculated one, made by putting other elements into a structure from the Materials Project or the Crystallography Open Database and relaxing it with the learned potential PET-OMat", "space_group": "P-3m1", "cell": {"a": 4.315, "c": 7.271}, "sites": [["Sr", "1a", 0, 0, 0], ["Mg", "2d", "1/3", "2/3", 0.3712], ["P", "2d", "1/3", "2/3", 0.7352]]}}, "notes_on_the_results": {"notes": ["Through its 6 P, Sr shares edges with 6 Sr and 6 Mg, and corners with 12 Mg. Through its 4 P, Mg shares edges with 3 Sr and 3 Mg, and corners with 6 Sr and 6 Mg (Mg–P–Mg 112°).", "The relaxed crystal is itself among the listed phases, one built by analogy with a form of BaMg₂P₂.", "No moments survive from a start with parallel spins.", "The band gap is indirect, from Γ to M. The least direct gap lies at a point near k = (0, 0.47, 0.28). Here k is in the reciprocal axes of the conventional cell."]}, "run_times": {"relaxation_and_ground_state": ["The learned potential PET-MAD, first guess at the structure, which DFT may not use (5 atoms): 10 s on 4 vCPUs (AMD EPYC).", "r²SCAN single point, 2 runs (5 atoms): 6 s (108 k-points, spin-polarised) and 6 s (375 k-points) on 4 vCPUs (AMD EPYC).", "r²SCAN relaxation (5 atoms, 108 k-points, 4 steps): 7 s on 4 vCPUs (AMD EPYC).", "r²SCAN single point with band energies, 2 runs (5 atoms, 108 k-points): 6 s (bands at 19 k-points) and 7 s (bands at 70 k-points) on 4 vCPUs (AMD EPYC).", "Together these used 2.8 vCPU-minutes."]}}